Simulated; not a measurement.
{"what": "Modifying a surface, as before an etch: added O, on bare NbN(100)", "coverage": "6 O atoms in the cell, which is 7.7 per nm², or 3/4 for each (1×1) cell of the unreconstructed face", "series": "The coverage changes, through 1, 2, 4, 6, 8, 12 and 16 in the cell.", "method": "Plane-wave PAW DFT in our DFT code, with a smooth cutoff centred on 570 eV, a shifted 4×4 mesh, a dipole correction, and Gaussian smearing of 0.2 eV, extrapolated to zero. Slabs and gases were relaxed in r²SCAN+rVV10. RPBE and rev-vdW-DF2 are single points on the r²SCAN+rVV10 structures and lattice, and of those only rev-vdW-DF2 has dispersion. The cell keeps the untreated lattice, so a modified layer can be strained. Energies have no zero-point, thermal or spin–orbit terms, and none is a barrier. Each slab's energy had a search for lower electronic states, spin-polarised ones included. Each gas is the lowest of a few shapes, in each functional's own lowest spin, which needn't be the measured ground state.", "starting_surface": "Nb₃₂N₃₂, over 77.5 Å². The slab was cut from the bulk crystal, with 4 atomic layers. The lowest 2 are held at the bulk's places.", "search": "Basin hopping with short anneals, on the learned potentials PET-MAD-XS and PET-MAD-S (1.6), which have no spin, tried 6,565 structures, with the added atoms on the surface, in its bonds and beneath it. From the lowest, 400 more were tried on another learned potential. The lowest structures on like materials and with other added elements were also tried here, first on a learned potential. The surface's own atoms could move, but none was added or lost. A structure didn't count if a molecule had come off, if two like added atoms had bonded, if one lay among the held atoms, or if it stood over 6 Å above the starting top. DFT calculated 20 of them and relaxed 1, with PET-MAD-S choosing the optimiser's steps. DFT ranked them without spin, apart from the few that had a search for lower states, and then tried 19 of the others again with spin. The lowest in this cell needn't be the real surface's form, nor one that it can reach.", "known_errors": "This surface's values haven't been checked against measurements. On elemental metals, r²SCAN+rVV10 overbound 14 measured adatoms by a mean 12% of their bonds (0.41 eV), and RPBE erred by 5%. Against nine measured enthalpies of reactions among main-group gases, the bare electronic energies were off by a mean 2% (0.16 eV) in r²SCAN+rVV10, 8% in RPBE, 5% in rev-vdW-DF2 and 2% in HSE06. Against four of tungsten's fluorides, which also lack spin–orbit coupling, r²SCAN+rVV10 overbound by a mean 7% (0.9 eV). Removal energies haven't been checked against measurements, and aren't etch rates. They can jump by several eV between coverages, with how well the hole heals. Of about 1,600 whose remaining atoms another calculation also reached, a fifth were over 10% lower with the rest in its lowest known form. RPBE's removal energies can be far below the others'. In one test each on Si, TiN and HfO₂, relaxing the slabs in RPBE at its own volume raised them by 1, 5 and 19% (up to 0.65 eV), which closed under a fifth of that difference. A second search, twice as hard and from another seed, ended over 0.05 eV a cell above or below the first in 3 of 78 plain overlayers, and in 33 of 76 rebuilt layers. Those 33 differed by a median 3% of the mean reaction energy (0.04 eV), and four by over 10%. On the same structures and one k-point, VASP differed from our DFT code by a mean 0.7% in both 173 reaction energies (0.01 eV) and 100 removal energies (0.03 eV). Lower structures can still have been missed. A rebuilt layer's shift of levels depends on the structure that its search ended in, which all the methods share. In 76 such layers a second search moved it by a mean 22% (0.24 eV) in r²SCAN+rVV10, and by up to 2 eV, with a change of sign. It moved 78 plain overlayers' shifts by a mean 4%, and seven of those by 0.05 to 0.5 eV.", "doubts": ["Some of these results are doubtful; see the notes after them."], "lowest_structure_in_r²SCAN+rVV10": "Back bonds broken in the cell: 14. Added atoms that lie beneath a neighbour: 0. Atoms other than H, N, O, S and halogens that lie over 1.2 Å from the starting places that they best match: 4 Nb (up to 2.9 Å; 2 lifted by over 1.5 Å, and at most 2.0).", "reaction_energies_eV (negative is downhill)": [{"reaction": "1/2 O₂(g) → O(surface)", "mean_from_the_starting_surface": {"r²SCAN+rVV10": -3.65, "RPBE": -3.2, "rev-vdW-DF2": -3.4}, "methods_on_its_sign": "they agree", "mean_from_4_to_6_in_the_cell": {"r²SCAN+rVV10": -3.7, "RPBE": -3.13, "rev-vdW-DF2": -3.35}}, {"reaction": "O(g) → O(surface)", "mean_from_the_starting_surface": {"r²SCAN+rVV10": -6.49, "RPBE": -6.1, "rev-vdW-DF2": -6.48}, "methods_on_its_sign": "they agree"}, {"reaction": "H₂O(g) → O(surface) + H₂(g)", "mean_from_the_starting_surface": {"r²SCAN+rVV10": -1.17, "RPBE": -0.84, "rev-vdW-DF2": -0.98}, "methods_on_its_sign": "they agree"}], "taking_off_an_atom": {"about": "The energy to take one atom of the surface into the gas, alone or with ligands from within 5 Å. PET-MAD-S ranked up to 12 unlike atoms that have enough within that reach, mostly with only their own and the nearest others, and DFT relaxed what the easiest of those left behind. That had no further search, so each value is an upper bound on its reaction's energy in this cell. A lone atom was taken from a modified site. Bonds and moves are net changes, since a like atom can drop into the hole. Only these products were tried.", "from_this_surface": [{"leaves_as": "Nb(g)", "its_unpaired_electrons_in_r²SCAN+rVV10": 5, "energy_eV": {"r²SCAN+rVV10": 8.5, "RPBE": 7.61, "rev-vdW-DF2": 9.19}, "methods_on_the_sign": "they agree", "bonds_cut": {"Nb–N": 5, "Nb–O": 1}, "atoms_tried": 3, "largest_move_of_the_rest_Å": 0.21}, {"leaves_as": "NbO₂(g)", "its_unpaired_electrons_in_r²SCAN+rVV10": 1, "energy_eV": {"r²SCAN+rVV10": 9.87, "RPBE": 7.67, "rev-vdW-DF2": 9.08}, "methods_on_the_sign": "they agree", "bonds_cut": {"Nb–N": 2, "Nb–O": 2}, "its_ligands": "It had 2 of its 2 ligands already.", "atoms_tried": 4, "largest_move_of_the_rest_Å": 0.35}, {"leaves_as": "NO(g)", "its_unpaired_electrons_in_r²SCAN+rVV10": 1, "energy_eV": {"r²SCAN+rVV10": 9.39, "RPBE": 7.91, "rev-vdW-DF2": 8.81}, "methods_on_the_sign": "they agree", "bonds_cut": {"Nb–N": 3, "Nb–O": 2}, "its_ligands": "It had none of its 1 ligand, and took 1 from other atoms.", "atoms_tried": 3, "largest_move_of_the_rest_Å": 0.35}], "from_the_starting_surface": [{"leaves_as": "Nb(g)", "its_unpaired_electrons_in_r²SCAN+rVV10": 5, "energy_eV": {"r²SCAN+rVV10": 8.64, "RPBE": 7.92, "rev-vdW-DF2": 9.38}, "methods_on_the_sign": "they agree", "bonds_cut": {"Nb–N": 5}, "atoms_tried": 1, "largest_move_of_the_rest_Å": 0.2}]}, "the_modified_layer": {"about": "All in r²SCAN+rVV10, as means over each group. For the surface's own atoms, two numbers are the values before and after the modification. Bonds are judged by distance. A back bond joins two of the starting surface's atoms, other than H and terminal groups, and counts as broken once it's 25% longer or another atom has gone into it. ICOHP (more negative for a stronger covalent bond, and not a bond energy) and the bond order ICOBI come from our DFT code's own, still provisional projection, and compare only between bonds of the same elements. Bader's charges are left out where their basins are in doubt. Löwdin's depend on the projection, and show only trends.", "added_atoms": [{"atoms": "4 O, bonded to 2 Nb", "height_over_those_Å": 0.7, "Bader_charge_e": -1.17, "Löwdin_charge_e": -0.68, "O–Nb": {"length_Å": 1.943, "range_Å": [1.89, 1.99], "ICOHP_eV": -6.28, "ICOBI": 0.89}}, {"atoms": "2 O, bonded to 3 Nb", "height_over_those_Å": 0.83, "Bader_charge_e": -1.24, "Löwdin_charge_e": -0.71, "O–Nb": {"length_Å": 2.098, "ICOHP_eV": -4.07, "ICOBI": 0.56}}], "lowest_and_highest_added_atom_over_the_starting_top_Å": [1.94, 2.09], "mean_distance_to_the_nearest_like_added_atom_Å": {"O": 2.75}, "the_surface's_atoms": [{"atoms": "2 Nb, bonded to 1 O of the added atoms", "rise_Å": 0.13, "Bader_charge_e": [1.81, 1.68], "change_of_Löwdin_charge_e": -0.1, "back_bonds_an_atom": {"before": 5.0, "kept": 5.0}, "kept_back_bonds": {"to": "N", "length_Å": [2.19, 2.255], "ICOHP_eV": [-3.76, -2.94], "ICOBI": [0.57, 0.399]}}, {"atoms": "2 Nb, bonded to 2 O of the added atoms", "rise_Å": 1.35, "Bader_charge_e": [1.81, 2.55], "change_of_Löwdin_charge_e": 0.62, "back_bonds_an_atom": {"before": 5.0, "kept": 2.0, "broken": 3.0}, "kept_back_bonds": {"to": "N", "length_Å": [2.234, 1.937], "ICOHP_eV": [-3.49, -6.94], "ICOBI": [0.512, 1.093]}}, {"atoms": "2 lifted Nb, bonded to 4 O of the added atoms", "rise_Å": 2.04, "Bader_charge_e": [1.81, 2.46], "change_of_Löwdin_charge_e": 0.53, "back_bonds_an_atom": {"before": 5.0, "kept": 1.0, "broken": 4.0}, "kept_back_bonds": {"to": "N", "length_Å": [2.21, 1.883], "ICOHP_eV": [-3.66, -7.59], "ICOBI": [0.555, 1.28]}}], "broken_back_bonds_in_the_cell": 14}, "levels_eV": {"work_function_before_and_after": {"r²SCAN+rVV10": [3.18, 3.96], "RPBE": [3.0, 3.79], "rev-vdW-DF2": [3.56, 4.21]}, "its_change": {"r²SCAN+rVV10": 0.78, "RPBE": 0.79, "rev-vdW-DF2": 0.65}}, "other_structures": {"others_that_r²SCAN+rVV10_relaxed_to_within_0.01_to_0.2_eV_a_cell": 0}, "structure": {"about": "Relaxed in r²SCAN+rVV10, in Cartesian Å, and without its 32 deepest atoms.", "cell": [[8.805, 0.0, 0.0], [0.0, 8.805, 0.0], [0.0, 0.0, 26.0]], "added": ["O 4.23 8.63 10.85", "O 6.43 6.43 10.85", "O 2.38 2.38 10.85", "O 0.18 4.58 10.85", "O 4.18 4.62 10.69", "O 2.42 6.38 10.69"], "others": ["Nb 4.48 6.68 10.50", "Nb 2.12 4.33 10.50", "Nb 3.30 1.10 9.80", "Nb 7.70 5.50 9.80", "N 4.43 2.21 8.69", "N 2.17 8.79 8.69", "N 0.01 6.63 8.69", "N 6.59 4.37 8.69", "N 4.53 6.73 8.62", "N 2.07 4.27 8.61", "Nb 2.30 6.50 8.58", "Nb 4.30 4.51 8.58", "N 6.74 0.14 8.54", "N 8.67 2.07 8.54", "Nb 6.56 2.24 8.43", "Nb 0.04 8.77 8.43", "Nb 0.09 2.29 6.66", "Nb 6.51 8.72 6.66", "Nb 4.45 6.65 6.62", "Nb 2.16 4.36 6.62", "Nb 4.47 2.15 6.55", "Nb 2.14 0.06 6.55", "Nb 8.75 6.67 6.55", "Nb 6.66 4.34 6.55", "N 6.60 6.56 6.40", "N 0.01 4.45 6.40", "N 2.25 2.21 6.40", "N 4.36 8.80 6.40", "N 4.41 4.40 6.39", "N 2.20 6.61 6.39", "N 6.70 2.11 6.36", "N 8.71 0.09 6.36"]}, "notes_on_the_results": {"doubts": ["In r²SCAN+rVV10 the work function of the slab's held back has moved by -0.30 eV (9%), so the slab is thin for this layer."]}, "run_times": ["r²SCAN+rVV10 relaxation of the starting surface in our DFT code, with other functionals' single points (64 atoms): 2,398 s on 16 vCPUs (Intel Xeon).", "r²SCAN+rVV10 relaxations of a gas in our DFT code, with other functionals' single points, 7 runs (1 to 3 atoms): 29 to 966 s each on 8 vCPUs (AMD EPYC, Intel Xeon).", "relaxations with the treatment undone, on the learned potential PET-MAD-S (1.6): 17 s on 32 vCPUs (Intel Xeon 6975P-C).", "r²SCAN+rVV10 relaxations of the surfaces that products leave behind, in our DFT code, with other functionals' single points, 2 runs (63 to 68 atoms): 1,122 to 3,785 s each on 32 vCPUs (AMD EPYC 9755, Intel Xeon 6975P-C).", "basin hopping on the learned potentials PET-MAD-XS and PET-MAD-S (1.6), 2 runs (70 atoms): 842 to 957 s each on 16 vCPUs (AMD EPYC).", "random changes to structures, with no calculation, 2 runs: 7 s each on 4 vCPUs (AMD EPYC).", "relaxations with a learned potential, and not DFT, 5 runs (70 atoms): 1 to 31 s each on one shared H100.", "r²SCAN+rVV10 relaxations of a coverage's candidates in our DFT code, with other functionals' single points, 2 runs (70 atoms): 2,300 to 4,236 s each on 32 vCPUs (AMD EPYC 9755)."]}